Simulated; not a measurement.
{"film": "amorphous In–Ga–Zn oxide (In:Ga:Zn = 2:1:3)", "defect": "one added H", "method": "Plane-wave PAW DFT in VASP 6.6.1, with the potentials In_d, Ga_d_GW, Zn, O and H, at 450 eV, in a periodic amorphous cell of about 72 metal atoms, made self-consistent at the one k-point (¼, ¼, ¼). Each run begins with a rough one in PBEsol, which in a charged cell gives a BRMIX warning, as it starts from neutral atoms. Every run is a single point at a structure that r²SCAN relaxed in our DFT code, in a cell that a learned potential had quenched. A defect's structure is a minimum from a search about one site. It needn't be the lowest there, nor its charge the stable one. The cell has one defect for about 100 O, and a uniform background cancels any charge. Its O are matched to the perfect film's by the least movement, which also names any vacant site, and a distance from the defect is from the nearest of that site and its H. r²SCAN and LAK are meta-GGAs, and HSE06 is a screened hybrid. A shift is a core electron's binding energy, as XPS sees it, less its element's mean in the perfect cell. An initial-state shift has no hole, and is that of the depth of r²SCAN's 1s level, for the metals too. A shift with the hole comes from the cost in total energy of taking an electron from one atom's O 1s, In 3d, Ga 2p or Zn 2p shell and out of the cell, while the valence electrons relax, without spin, and the atoms and the other core electrons are held. That cost less the 1s level's depth is set against its mean over eight O, or two atoms of that metal, drawn at random from the perfect cell, and the difference is added to the initial-state shift. A defect's cell is aligned with the perfect one on the levels of the half of the atoms that lie furthest from the defect. The atoms described are any hydroxyl's O, the nearest metal to any H on metal and, where electrons are trapped, the nearby metal or pair of metals whose spheres gain most s electrons in r²SCAN. Beside an H, those must also match the metals that hold the electrons in our DFT code. If that leaves no O or no metal, the most changed one is added, which is that within 4 Å whose 1s level the defect moves most, up or down. In, Ga and Zn count as bonded to O within 2.65, 2.35 and 2.5 Å, and to H within 2.45, 2.2 and 2.25, and H to O within 1.3.", "film's_making": "The film is modelled by 7 cubic, periodic and stoichiometric cells of 162 atoms, with no surface and no hydrogen of their own. A learned potential cooled each from a melt, at 10 K/ps from 1,900 to 700 K, at no pressure. 3 more of this film's cells were dropped for beginning to crystallise. r²SCAN relaxed the cells to zero pressure, though a cube keeps a shear stress of about 1 GPa, and aged them: it put a vacancy (neutral, and +2) or a proton at each O, or a hydride beside each metal atom, relaxed, undid that and relaxed again, and kept any form that was over 0.04 eV lower with no O–O or metal–metal bond. A wider search can still find lower ones. A sputtered or ALD film isn't made so, and its structure may differ.", "known_errors": "An initial-state shift can have the wrong sign beside a defect: in our first 450 or so defects, r²SCAN's hole added 0.4 to 1.0 eV at a hydroxyl, and took 0.3 to 1.0 eV from a metal with trapped electrons, 0.2 ± 0.1 from a hydride's metal and 0.1 ± 0.2 from an O beside a vacancy. Beside a charged defect that was alone, with no free carriers, the shifts would be roughly 0.2 eV higher for each positive charge and lower for each negative one, which can be 100% of them, and that isn't added. The few drawn atoms leave the zero of the shifts with a hole unsure by about 0.04 eV, or 8% of a shift of 0.5 eV. In five defects' cells, a cutoff of 600 eV or four k-points moved r²SCAN's shifts by at most 0.01 eV, or 2% of their mean size. Between gases, such shifts were within about 5% of those of PySCF with all electrons, though each metal had only two or three gases. No larger cell was tried, and no second code has repeated a film.", "lab_check": "Against hydroxyls' measured O 1s shifts in eight crystalline hydroxides and oxyhydroxides, r²SCAN's were 14% (0.16 eV) off on average, mostly too small, which passes our bar of 25%. LAK's and HSE06's were 12% off. In amorphous InGaZnO₄, ZnGa₂O₄ and ZnAl₂O₄, seven separations of O 1s from a metal's line, less the same in that metal's own oxide, were 92% (0.23 eV) off in r²SCAN, which misses that bar, though the sources themselves scatter by 0.1 to 0.3 eV. The shifts of metal–metal bonds in GaSe and InSe had the right sign and were 33% too small, but are too few for a test. No shift at a vacancy or a hydride was checked.", "series": "XPS shifts: added H atoms in amorphous In–Ga–Zn oxide (In:Ga:Zn = 2:1:3)", "cell": {"name": "cell 7, site 161", "atoms_with_no_defect": "In24 Ga12 Zn36 O90", "side_Å": 12.76, "film's_density_g/cm³": 6.06}, "charge": "+1", "hydrogen_is": "a hydroxyl", "atoms_within_4_Å_of_the_defect_or_described_below,_by_their_numbers_in_this_cell,_xyz_in_Å": "H 162: 0.00 0.00 0.00; O 94: 0.44 -0.63 -0.63; O 150: -0.52 1.13 1.26; Zn 43: -0.48 -0.48 -2.41; Zn 63: -1.39 -0.56 2.00; Zn 44: -0.08 -2.56 -0.22; In 11: 2.68 0.03 0.14; O 96: 2.01 2.18 0.38; O 75: -0.86 -2.49 1.57; O 161: 2.18 -0.23 2.19; O 103: -2.50 -0.37 -1.83; In 20: 0.18 3.18 0.12; In 9: 1.32 1.68 2.44; Zn 36: -1.75 1.98 -2.22; O 113: -0.13 3.08 -1.92; O 97: -3.09 0.57 1.90; O 137: -0.74 1.10 -3.53; O 121: 3.25 -1.95 -0.01; O 111: 3.29 0.51 -1.81; In 21: -3.85 0.53 -0.09; In 0: -2.07 2.42 2.23; O 112: -1.83 -3.33 -1.02; Ga 30: -3.10 -2.08 -1.36", "about_this_form": ["The film doesn't go back once this defect is undone, so its changes include a lasting rearrangement."], "atoms": [{"line": "O 1s of atom 94", "is": "a hydroxyl's O", "neighbours_(and_how_many_O_each_metal_has)": "Zn at 2.00 Å (4 O), Zn at 2.04 Å (4 O), In at 2.46 Å (6 O); H at 0.995 Å", "from_the_defect_Å": 1.0, "in_the_perfect_film": "Zn at 1.92 Å (4 O), Zn at 1.95 Å (4 O), In at 2.23 Å (6 O), Zn at 2.37 Å (5 O)", "moved_from_there_Å": 0.14, "initial-state_shift_in_r²SCAN_eV": 1.13, "of_which_the_change_from_the_perfect_film_eV": 1.28, "shift_with_the_hole_eV": {"r²SCAN": 1.64, "LAK": 1.79, "HSE06": 1.69}}, {"line": "Zn 2p of atom 63", "is": "the most changed metal within 4 Å", "neighbours": "O at 1.96, 2.04, 2.04 and 2.05 Å; nearest metal In at 3.07 Å", "from_the_defect_Å": 2.5, "in_the_perfect_film": "O at 2.00, 2.05, 2.08, 2.09 and 2.37 Å; nearest metal Zn at 2.88 Å", "moved_from_there_Å": 1.13, "initial-state_shift_in_r²SCAN_eV": 0.51, "of_which_the_change_from_the_perfect_film_eV": 0.49, "shift_with_the_hole_eV": {"r²SCAN": 0.57, "LAK": 0.61, "HSE06": 0.62}}], "other_atoms_within_4_Å": {"columns": "the atom (and its neighbours), its distance from the defect in Å, its initial-state shift in r²SCAN, and the change in that from the perfect film, in eV", "rows": ["O 150 (In3Zn) 1.77 -0.07 0.09", "Zn 43 (4 O) 2.50 0.28 0.09", "Zn 44 (4 O) 2.57 0.66 0.44", "In 11 (6 O) 2.69 -0.17 0.14", "O 96 (In4) 2.99 0.26 0.10", "O 75 (Zn4) 3.07 0.71 0.25", "O 161 (In2Zn, was In2Zn2) 3.10 -0.45 -0.29", "O 103 (InGaZn3) 3.12 0.63 0.14", "In 20 (6 O) 3.19 0.31 0.23", "In 9 (6 O) 3.24 -0.47 -0.11", "Zn 36 (4 O) 3.45 0.99 0.13", "O 113 (In2Zn2) 3.63 0.04 0.08", "O 97 (In3Zn, was In3) 3.67 0.23 0.74", "O 137 (Zn4) 3.77 0.36 0.06", "O 121 (InGaZn) 3.79 -0.23 0.10", "O 111 (InGaZn) 3.79 0.09 0.04", "In 21 (6 O) 3.89 0.38 0.21", "In 0 (6 O, was 5 O) 3.89 0.33 0.39", "O 112 (InGaZn2) 3.93 0.60 0.03", "Ga 30 (4 O) 3.98 0.32 0.03"]}, "initial-state_shifts_in_r²SCAN_of_the_cell's_89_O_other_than_a_hydroxyl's": {"mean_change_from_the_perfect_film_of_the_11_within_4_Å_eV": 0.12, "greatest_eV": {"here": 0.88, "at_the_same_sites_in_the_perfect_film": 0.89}, "number_over_+0.8_eV": {"here": 1, "at_the_same_sites_in_the_perfect_film": 1}}, "rough_addition_to_the_shifts_beside_the_defect_if_it_were_alone,_with_no_background_or_free_carriers,_as_a_point_charge_in_the_film's_calculated_static_permittivity_eV": 0.18, "mean_seconds_for_one_hole_on_16_vCPUs,_with_the_last_two_starting_from_r²SCAN's_orbitals": {"the start in PBEsol": 213, "r²SCAN": 328, "LAK": 404, "HSE06": 2363}, "run_times": ["r²SCAN ground state, with core levels and field gradients, in VASP, 2 runs (162 to 163 atoms): 465 to 553 s each on 16 vCPUs (Intel Xeon).", "single points with a core hole in r²SCAN, then LAK, then HSE06, in VASP, 2 runs (163 atoms): 3,180 to 3,440 s each on 16 vCPUs (AMD EPYC, Intel Xeon).", "LAK ground state, with core levels and field gradients, in VASP (163 atoms): 490 s on 16 vCPUs (AMD EPYC).", "HSE06 ground state, with core levels and field gradients, in VASP (163 atoms): 2,322 s on 16 vCPUs (AMD EPYC)."]}